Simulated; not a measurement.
{"formula": "Er2Mo3Si4", "space_group": "P2_1/c", "property": "plasma frequency and Fermi velocity", "method": {"name": "r²SCAN", "program": "Our DFT code and BoltzTraP2 26.3.1", "known_error": "In our tests on 28 metals, its plasma frequencies missed the measured ones by 13% in the median and were mostly too high, most of all in the magnets Fe and FeSn, at 1.7 and 2.6 times the measured."}, "notes": ["BoltzTraP2 interpolated the bands from 4058 irreducible k-points. The sums over the Fermi surface are at 300 K, without spin–orbit coupling. The plasma frequency is Drude's, unscreened. All electrons are taken to have one mean free path λ, which isn't calculated. Correlations that make electrons heavier are left out.", "The remaining notes are on the crystal's structure and ground state.", "A real form can lie above another if it is made at high pressure or temperature. DFT can also misrank two forms, as r²SCAN puts rutile above anatase, and hcp Co above bcc.", "Er is calculated as trivalent, with its 4f electrons held in the core, so their moment and levels are left out. Its PAW file is pslibrary's, regenerated with an added f projector that was set by agreement with VASP."], "caution": "The crystal's structure or ground state is in some doubt; see the notes after the results.", "structure": {"cell": {"a": 6.812, "b": 6.874, "c": 6.691, "beta": 108.86}, "sites": [["Er", "4e", 0.3086, 0.1703, 0.4377], ["Mo", "2a", 0, 0, 0], ["Mo", "4e", 0.2511, 0.6631, 0.2515], ["Si", "4e", 0.0043, 0.6311, 0.8722], ["Si", "4e", 0.4109, 0.544, 0.6327]], "relaxed_in": "r²SCAN", "starting_structure": "a calculated one from the Materials Project"}, "values": {"plasma_frequency_eV": 1.44, "rms_fermi_velocity_1e5_m_per_s": 2.16, "resistivity_times_mean_free_path_1e-16_ohm_m2": 57.5, "lowest_plasma_frequency_eV": 1.32, "highest_plasma_frequency_eV": 1.55, "resistivity_times_mean_free_path_along_best_axis_1e-16_ohm_m2": 50.2, "resistivity_times_mean_free_path_along_worst_axis_1e-16_ohm_m2": 65.5}, "ground_state": {"method": "r²SCAN", "program": "our DFT code", "energy_above_hull_meV_per_atom": 6, "magnetic_order_without_4f_moments": "none"}, "notes_on_the_results": {"notes": ["The plasma frequency is 1.55 eV along b, 1.44 at 5° from [101] and 1.32 at 4° from [10−1], with a root mean square of 1.44. On their own k-mesh, these sums have 0.28 states per eV and atom at the Fermi level.", "The resistivity times λ is 50.2 × 10⁻¹⁶ Ω m² along b, 58.9 at 2° from [101] and 65.5 along [10−1], with a harmonic mean of 57.5.", "The remaining notes are on the crystal's structure and ground state.", "The crystal lies 6 meV per atom above another structure of this formula, one built by analogy with a form of Lu₂Mo₃Si₄, in space group Pnma."]}, "run_times": {"this_property": ["Our DFT code, r²SCAN single point with band energies, 13 runs (18 atoms, 150 k-points): from 12 s (bands at 75 k-points) to 64 s (bands at 1,014 k-points) on 16 vCPUs (AMD EPYC), summing to 8.2 min.", "BoltzTraP2, band interpolation and Boltzmann transport, 4 runs (18 atoms, 6 bands): from 2 s (75 irreducible k-points) to 10 s (1,469 irreducible k-points) on 4 vCPUs (AMD EPYC), summing to 18 s.", "BoltzTraP2, band interpolation and Boltzmann transport (18 atoms, 6 bands, 4,058 irreducible k-points): 50 s on 32 vCPUs (AMD EPYC).", "Together these used 2.6 vCPU-hours."]}}